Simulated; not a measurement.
{"formula": "NaTmP2O7", "space_group": "C2", "property": "refractive index and optical absorption", "method": {"name": "r²SCAN by independent particles, moved to HSE06's gap, without excitons, local fields, phonons or spin–orbit coupling", "program": "our DFT code", "known_error": "We have no test with 4f electrons held in the core, and in our tests on 54 other crystals with direct gaps over 1.2 eV, it missed the refractive index measured below the gap by 3% on average."}, "notes": ["The 4f electrons of Tm are held in the core, so every transition from or to them is missing, and the real crystal can absorb light below these onsets.", "The onsets share the error of HSE06's gap. In our tests on 19 crystals other than halides to which it gave over 6 eV, HSE06 missed the measured gap, mostly an edge of absorption, by 0.65 eV on average, and was usually too narrow.", "The remaining notes are on the crystal's structure and ground state.", "Tm is calculated as trivalent, with its 4f electrons held in the core, so their moment and levels are left out. Its PAW file is pslibrary's, regenerated with an added f projector that was set by agreement with VASP.", "Tm's empty 4f level may really lie below the conduction band, and narrow the gap.", "The gap in r²SCAN is usually too narrow, unless a real 4f level lies inside it."], "values": {"refractive_index_at_long_wavelengths": 1.61, "electronic_permittivity": 2.59, "refractive_index_at_589_nm": 1.62, "refractive_index_at_589_nm_by_polarisation": {"at 35° from c": 1.61, "at 46° from a": 1.62, "along b": 1.63}, "birefringence_at_long_wavelengths": 0.016, "birefringence_at_589_nm": 0.016, "abbe_number": 76, "onset_of_direct_absorption_at_1_per_μm_eV": 8.09, "onset_above_band_gap_eV": 0.74, "onset_of_direct_absorption_at_10_per_μm_eV": 8.73, "direct_absorption_at_589_nm_per_μm": 0, "efficiency_of_an_ideal_solar_cell_0.5_μm_thick_by_direct_absorption_percent": 0.0}, "structure": {"cell": {"a": 6.874, "b": 8.813, "c": 4.696, "beta": 101.51}, "sites": [["Na", "2a", 0, 0, 0], ["Tm", "2a", 0, 0.6162, 0], ["P", "4c", 0.2033, 0.2874, 0.4182], ["O", "2b", 0, 0.2269, 0.5], ["O", "4c", 0.1473, 0.7979, 0.2972], ["O", "4c", 0.1673, 0.439, 0.265], ["O", "4c", 0.2479, 0.6622, 0.7799]], "relaxed_in": "r²SCAN", "starting_structure": "a calculated one from the Alexandria database"}, "ground_state": {"method": "r²SCAN", "program": "our DFT code", "energy_above_hull_meV_per_atom": 18, "magnetic_order_without_4f_moments": "none"}, "notes_on_the_results": {"notes": ["Every transition is moved up by 1.16 eV, which makes the least direct gap 7.62 eV, as in HSE06. The band gap in HSE06 is 7.36 eV, and without phonons nothing is absorbed between the two.", "The transition across r²SCAN's least direct gap, at Γ, is weak: its Kane energy 2|p|²/m is 0.51 eV, as a mean over polarisations. That is summed over the 2 transitions within about 0.03 eV of the lowest. The first transition at that point whose mean Kane energy is 1 eV or more lies 1.14 eV higher.", "Direct absorption that is under 1 per μm, but can still matter in a thick piece, begins at the least direct gap of 7.62 eV.", "Some polarisation reaches 1 per μm at 7.75 eV, and at 8.49 eV all of them do, a spread of 0.74 eV. The first polarisation lies at 19° from c and the last at 30° from a, 90° apart.", "Up to 15 eV, the mean ε₂, smoothed by 0.1 eV, has peaks of 2.6 at 9.2 eV and 3.4 at 11.9 eV."]}, "run_times": {"this_property": ["Our DFT code, HSE06 single point with band energies (11 atoms, 36 k-points, bands at 4 k-points): 37 s on 16 vCPUs (Intel Xeon).", "Our DFT code, r²SCAN single point with independent-particle optics (11 atoms, 120 k-points, 60-point k-mesh for the optics, 75 bands, k·p interpolation between the k-points): 57 s on 4 vCPUs (Intel Xeon).", "Our DFT code, r²SCAN single point with independent-particle optics (11 atoms, 120 k-points, 1 k-point for the optics, 28 empty bands): 18 s on 4 vCPUs (Intel Xeon).", "Together these used 15 vCPU-minutes."]}}